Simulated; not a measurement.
{"formula": "Hf2SnN", "space_group": "R3m", "property": "Bader charges", "method": {"name": "r²SCAN, with Bader's analysis of the density", "program": "our DFT code", "known_error": "In our tests on over 100 crystals, our DFT code's and VASP's mean charges of an element differed by 0.01 e in the median, and by about 0.3 e at most, in perchlorates, where our DFT code's match a calculation with all the electrons."}, "notes": ["Sites are numbered by element in the order of the structure's list, and are given only where an element's atoms differ by 0.05 e or more.", "A Bader charge is not an oxidation state: in a salt it's usually smaller, and in an alloy it also counts how the atoms share the space.", "Our own script averages the atoms' charges, and gives any maximum of the density on a bond between two like atoms of a non-metal or metalloid to those atoms.", "Electrons between the atoms, as in an electride, count as an atom's unless the density has a maximum there.", "The values leave out spin–orbit coupling."], "structure": {"cell": {"a": 3.241, "c": 21.905}, "sites": [["Hf", "3a", 0, 0, 0], ["Hf", "3a", 0, 0, 0.2177], ["Sn", "3a", 0, 0, 0.4413], ["N", "3a", 0, 0, 0.6098]], "relaxed_in": "r²SCAN", "starting_structure": "a calculated one from the Alexandria database"}, "values": {"mean_charges_e": {"Hf": 1.45, "Sn": -0.94, "N": -1.97}, "charges_of_unlike_sites_e": {"Hf1": 1.53, "Hf2": 1.38}, "mean_basin_volumes_Å3": {"Hf": 14.5, "Sn": 25.5, "N": 11.9}}, "ground_state": {"method": "r²SCAN", "program": "our DFT code", "energy_above_hull_meV_per_atom": 70, "magnetic_order": "none"}, "run_times": {"this_property": ["Our DFT code, r²SCAN single point with Bader charges (4 atoms, 3,267 k-points): 55 s on 4 vCPUs (AMD EPYC)."]}}